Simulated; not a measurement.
{"formula": "Ag2CdSiSe2S2", "space_group": "C2", "property": "point defect", "of": {"defect": "F on S's site"}, "method": {"name": "DD-RSH-CAM supercell at one k-point, with the atoms held where r²SCAN left them after a search in PBEsol, and corrected for its size", "program": "VASP 6.6.1, with our DFT code for the band gap and the permittivities, and pydefect 0.10.1 for the correction", "known_error": "Seventeen donors' levels were 0.19 eV from measured ones on average, but the six deeper than 0.1 eV were 0.4 off and the worst 1.7."}, "notes": ["Charges from +1 to −1 were calculated, in a supercell of 48 atoms whose images lie 10.8 Å apart. There, at one mean-value k-point, away from Γ, VASP relaxed twelve defect structures with PBEsol, and then, with r²SCAN, the best at each charge that the defect held. A relaxation stops, often at its first step in the second functional, once it is predicted to gain under 4 meV more in the first or 8 meV in the second, and that gain is counted. One that runs out of steps may have up to 50 meV left. The size correction (after Kumagai and Oba) uses a static permittivity of 8.7 to 10.2 by axis.", "Only the nearest neighbours are listed, so longer bonds may be left out.", "The remaining notes are on the crystal's structure and ground state.", "r²SCAN puts Cu's and Ag's filled d levels too high, so such a compound's gap is typically 0.6 to 1.1 eV too narrow, and can close."], "caution": "Some of these results are doubtful; see the notes after them.", "values": {"host_band_gap_eV": 2.15, "stable_charges": [1, -1], "transition_levels": [{"charges": "+1/-1", "above_valence_band_eV": 1.72, "below_conduction_band_eV": 0.44}]}, "structure": {"cell": {"a": 13.061, "b": 5.675, "c": 5.685, "beta": 115.06}, "sites": [["Ag", "4c", 0.2498, 0, 0.2875], ["Cd", "2a", 0, 0.5184, 0], ["Si", "2b", 0, 0.0255, 0.5], ["Se", "4c", 0.1207, 0.7959, 0.8344], ["S", "4c", 0.1065, 0.2337, 0.3819]], "relaxed_in": "r²SCAN", "starting_structure": "a calculated one from the Open Quantum Materials Database"}, "ground_state": {"method": "r²SCAN", "program": "our DFT code", "energy_above_hull_meV_per_atom": 33, "magnetic_order": "none"}, "notes_on_the_results": {"notes": ["VASP then ran DD-RSH-CAM on three of the defect's structures and on the perfect cell, with the atoms held. Those are the states that were stable in r²SCAN or might become so, and the hybrid hasn't tested any other charge. The valence-band top is the perfect cell's highest level, moved by r²SCAN's step from its k-point to the true top, and the gap of 2.2 eV is DD-RSH-CAM's by our DFT code. DD-RSH-CAM's share of exact exchange falls from 100% at short range to 15% at long range, which is the inverse of the crystal's electronic permittivity, and is half way between at 0.4 Å.", "As the Fermi level rises through the gap, the defect's charge goes from +1 to −1. (+1/−1) lies 1.72 eV above the valence-band top and 0.44 eV below the conduction-band bottom. It takes more than one electron at once (negative U), and there the charge 0 lies 0.21 eV higher.", "Counting from the valence-band top, the study from r²SCAN's energies, in HSE06's gap of 1.7 eV, has (+1/−1) at 1.26 eV. That puts (+1/−1) 0.46 eV below HSE06's conduction-band bottom.", "At a charge of +1, it has 1 Si at 1.61 Å, where S had 1 Si at 2.14 Å, 2 Ag at 2.52 Å and 1 Cd at 2.59 Å (of which 2 Ag are now 3.69 to 3.77 Å away and 1 Cd is now 3.39 Å away), and lies 0.7 Å off the site, and 2 Ag atoms have moved 0.7 to 0.8 Å away from the defect's site. At a charge of −1, it has 1 Si at 1.61 Å, where S had 1 Si at 2.14 Å, 2 Ag at 2.52 Å and 1 Cd at 2.59 Å (of which 2 Ag are now 2.94 to 3.02 Å away and 1 Cd is now 2.83 Å away), and lies 1.0 Å off the site, and 2 Ag atoms have moved 1.1 to 1.4 Å off their sites.", "At a charge of −1, DD-RSH-CAM leaves a force of 0.9 eV/Å, net of any in the perfect cell, on an atom, so that state might gain up to some tenths of an eV by relaxing."]}, "run_times": {"this_property": ["Our DFT code, r²SCAN DFPT permittivity and Born charges with their ground state (8 atoms, 128 k-points, further k-points of its own for the field's response): 66 s on 16 vCPUs (AMD EPYC).", "Our DFT code, RPA@r²SCAN dielectric matrix at one q-point with its ground state (8 atoms, 4 k-points, 796 empty bands, 150 eV screening cutoff): 19 s on 16 vCPUs (AMD EPYC).", "Our DFT code, DD-RSH-CAM single point (8 atoms, 75 k-points): 98 s on 16 vCPUs (AMD EPYC).", "Our DFT code, DD-RSH-CAM's screened stand-in single point with band energies (8 atoms, 75 k-points, bands at 2 k-points): 2.8 min on 16 vCPUs (AMD EPYC).", "Our DFT code, r²SCAN single point (8 atoms, 48 k-points): 9 s on 4 vCPUs (Intel Xeon 6975P-C).", "Our DFT code, HSE06 single point with band energies (8 atoms, 75 k-points, bands at 2 k-points): 75 s on 16 vCPUs (AMD EPYC).", "Our DFT code, r²SCAN single point with band energies (8 atoms, 5×5×5 k-mesh, bands at 4 k-points): 21 s on 4 vCPUs (AMD EPYC).", "Our DFT code, r²SCAN DFPT Γ-point phonons, permittivity and Born charges with their ground state (8 atoms, 128 k-points, further k-points of its own for the field's response): 4.7 min on 16 vCPUs (Intel Xeon).", "pydefect, finite-size charge corrections, 13 runs: 2 to 4 s each on 4 vCPUs (AMD EPYC), summing to 39 s.", "Its runs, timed or not, include those on the perfect crystal, and the semilocal search for the defect's structures."]}}